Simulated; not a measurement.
{"formula": "CdSiAs2", "space_group": "I-42d", "property": "the electronic and static permittivities, Born charges and optical vibrations at Γ", "method": {"name": "the dielectric response, starting from the crystal as relaxed in revPBE", "program": "our DFT code", "run_in": "revPBE", "as_run": ["Our DFT code calculated the response to a field and the vibrations at Γ by perturbation theory in revPBE, for the relaxed crystal. The k-mesh may be coarse for the vibrations. It wasn't refined further, since a small error in their forces would change the static permittivity by under 4%."], "by_quantity": ["birefringence: revPBE, of the electrons alone, at long wavelengths; in size", "refractive index: revPBE, of the electrons alone, at long wavelengths"], "in_general": "Perturbation theory gives the electronic permittivity and, except in most magnets, the Born charges. Where it can't take the ground state's functional, another stands in. Harmonic vibrations give the ions' part. Against measurements, r²SCAN's electronic permittivity was typically 5% off (HSE06's 2%), at worst 31% high or 66% low, and the top frequency 3%. Across 120 crystals, r²SCAN's static permittivity was typically 4% off below 20, and 21% above. Our DFT code gives the electrons' response and force constants. A repeat uses VASP. Our own scripts take slopes where runs give only forces or Berry phases, impose symmetry and sum rules, find the modes, and apply Gonze and Lee's formulas.", "caveats": ["In our tests r²SCAN's ε∞ was 7% above measurement in GaAs, but 29% in Cu₂O, whose band edge has d states."]}, "notes": ["Our DFT code calculated the response to a field and the vibrations at Γ by perturbation theory in revPBE, for the relaxed crystal. The k-mesh may be coarse for the vibrations. It wasn't refined further, since a small error in their forces would change the static permittivity by under 4%."], "caution": "Some of these results are doubtful; see the notes after them.", "structure": {"cell": {"a": 6.021, "c": 11.146}, "sites": [["Cd", "4a", 0, 0, 0], ["Si", "4b", 0, 0, 0.5], ["As", "8d", 0.2908, 0.25, 0.125]], "relaxed_in": "revPBE", "starting_structure": "a calculated one from the Materials Project"}, "values": {"electronic_permittivity": 14.27, "static_permittivity": 17.3, "refractive_index": 3.778, "birefringence": 0.072, "lowest_optical_vibration_at_Γ_in_cm⁻¹": 47, "highest_vibration_at_Γ_without_the_longitudinal_shift_in_cm⁻¹": 361, "highest_vibration_at_Γ_with_the_longitudinal_shift_in_cm⁻¹": 372}, "notes_on_the_results": {"notes": ["Electronic permittivity ε∞, with the ions held: 14.09 in the plane of a and b and 14.64 along c, with a mean of 14.27. Well below the gap and above the vibrations, the mean gives a refractive index of 3.778, and the birefringence is 0.072, with the higher index for a field along c. In revPBE, whose gaps are usually too narrow, the least direct gap is only 0.34 eV, so the index and the figures that follow from it may be too large. In our tests r²SCAN's ε∞ was 7% above measurement in GaAs, but 29% in Cu₂O, whose band edge has d states.", "Born charges in e, as means over directions: Cd +2.34 (principal values +1.95, +2.54 and +2.54), Si +1.91, As −2.13 (principal values −2.29, −2.23 and −1.87).", "Static permittivity, with the ions free and the cell held: 17.4 in the plane of a and b and 17.1 along c, with a mean of 17.3. Of the 3.04 that the ions add to the mean, 0.70 comes from the vibration at 106 cm⁻¹ (kinetic energy 50% As, 34% Cd and 16% Si), 0.54 from that at 361 cm⁻¹ (81% Si and 19% As) and 0.53 from that at 165 cm⁻¹ (60% As and 31% Cd). The lowest vibration that adds 0.1 or more is at 47 cm⁻¹ (66% Cd and 33% As), and adds 0.16. The polar vibrations' mean frequency, weighted by what each adds and taken over inverse squares, is 116 cm⁻¹.", "Optical vibrations at Γ, without the longitudinal shift, in cm⁻¹: 47* (×2), 71, 75*, 106* (×2), 165* (×2), 170, 179* (×2), 180, 188*, 199, 203, 340* (×2), 340*, 354, 361* (×2). Those marked * are infrared-active. The lowest one's kinetic energy is 66% Cd and 33% As, and the highest one's 81% Si and 19% As. With the field that a long polar wave brings, the highest frequency in any direction is 372 cm⁻¹."], "on_the_method": {"caveats": ["In revPBE, whose gaps are usually too narrow, the least direct gap is only 0.34 eV, so the index and the figures that follow from it may be too large."]}}, "run_times": {"this_calculation": ["Our DFT code, revPBE DFPT Γ-point phonons, permittivity and Born charges with their ground state (8 atoms, 200 k-points, further k-points of its own for the field's response): 38 s on 16 vCPUs (AMD EPYC)."]}}